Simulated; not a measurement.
{"formula": "Ca2MgI6", "space_group": "P-31m", "property": "effective masses", "method": {"name": "r²SCAN+rVV10 without spin–orbit coupling or phonons, as the bare bands' conductivity masses, averaged over each edge's carriers at 300 K", "program": "The DFT code and BoltzTraP2 26.3.1", "known_error": "In our tests against HSE06 with spin–orbit coupling, r²SCAN's mean masses were 8% off for the electrons of 12 semiconductors and 13% off for the holes of nine, which were mostly too light."}, "notes": ["A carrier's mass is the harmonic mean over directions.", "The distance to the next band is the least at one k-point, among the states within 0.1 eV of the edge.", "Spin–orbit coupling on its heavy atoms can change the masses markedly.", "Coordinates of k are in the reciprocal axes of the conventional cell.", "The remaining notes are on the crystal's structure and ground state.", "The gap of a halide in r²SCAN+rVV10 is typically 25 to 35% too narrow, by our tests.", "With spin–orbit coupling a gap in r²SCAN+rVV10 is usually too narrow, so it needn't be nearer the real one than the gap without."], "values": {"electron_mass_mₑ": 0.72, "electron_masses_by_direction_mₑ": {"in the ab plane": 0.51, "along c": 3.6}, "electron_density_of_states_mass_mₑ": 1.4, "effective_density_of_conduction_states_at_300_K_per_cm3": 4.1e+19, "conduction_bottom_at": "near k = (0.67, −0.33, 0.27)", "distance_to_the_next_conduction_band_eV": 0.48, "hole_mass_mₑ": 0.93, "hole_masses_by_direction_mₑ": {"in the ab plane": 2.4, "along c": 0.42}, "hole_density_of_states_mass_mₑ": 1.4, "effective_density_of_valence_states_at_300_K_per_cm3": 4e+19, "valence_top_at": "Γ", "distance_to_the_next_valence_band_eV": 0.13}, "structure": {"cell": {"a": 7.57, "c": 6.966}, "sites": [["Ca", "2c", "1/3", "2/3", 0], ["Mg", "1a", 0, 0, 0], ["I", "6k", 0.3162, 0, 0.2487]], "relaxed_in": "r²SCAN+rVV10", "starting_structure": "a calculated one from the Alexandria database"}, "ground_state": {"method": "r²SCAN+rVV10", "program": "dft", "energy_above_hull_meV_per_atom": 10, "magnetic_order": "none"}, "run_times": {"this_property": ["r²SCAN+rVV10 single point with band energies, 2 runs (9 atoms, 36 k-points): 12 s (bands at 1 k-point) and 15 s (bands at 24 k-points) on 4 vCPUs (Intel Xeon).", "r²SCAN+rVV10 single point with band energies, 5 runs (9 atoms, 36 k-points): from 16 s (bands at 99 k-points) to 59 s (bands at 320 k-points) on 16 vCPUs (Intel Xeon), summing to 2.4 min.", "BoltzTraP2, band interpolation and Boltzmann transport (9 atoms, 4 bands, 473 irreducible k-points): 6 s on 4 vCPUs (AMD EPYC).", "Together these used 41 vCPU-minutes."]}}